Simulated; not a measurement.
{"formula": "Ag2HgF8", "space_group": "P4/mcc", "property": "refractive index and optical absorption", "method": {"name": "r²SCAN by independent particles, moved to HSE06's gap, without excitons, local fields, phonons or spin–orbit coupling", "program": "dft", "known_error": "In our tests on 54 crystals with direct gaps over 1.2 eV, it missed the refractive index measured below the gap by 3% on average, while Abbe numbers were about a quarter too high, and absorption near the edge was often only half the measured."}, "notes": ["If p, d or f levels of Hg form a band edge, spin–orbit coupling mixes them, which can brighten a weak or forbidden transition, though not one that parity forbids.", "If this gap lies between the filled and the empty d levels of Ag, excitations within that shell can absorb light far below it.", "The onsets share the error of HSE06's gap. In our one test on a compound with trivalent Cu, Ag or Au, the mixed-valent AgO, HSE06's gap was a few tenths of an eV narrower than the measured one, though it often overstates other metals' gaps between d levels.", "The remaining notes are on the crystal's structure and ground state.", "In our tests on oxides and fluorides of Cu or Ag that is beyond divalent, the gap in r²SCAN was typically 45 to 65% narrower than HSE06's, which may itself be too wide.", "With spin–orbit coupling a gap in r²SCAN is usually too narrow, so it needn't be nearer the real one than the gap without."], "caution": "Some of these results are doubtful; see the notes after them.", "structure": {"cell": {"a": 5.588, "c": 10.576}, "sites": [["Ag", "4e", 0, 0.5, 0], ["Hg", "2a", 0, 0, 0.25], ["F", "16n", 0.1647, 0.3112, 0.1255]], "relaxed_in": "r²SCAN", "starting_structure": "a guess, made by putting other elements into another crystal's structure, and relaxing or resizing it with learned potentials"}, "values": {"refractive_index_at_long_wavelengths": 1.84, "electronic_permittivity": 3.37, "refractive_index_at_589_nm": 1.92, "refractive_index_at_589_nm_by_polarisation": {"across c": 1.84, "along c": 2.06}, "birefringence_at_long_wavelengths": 0.18, "birefringence_at_589_nm": 0.213, "abbe_number": 13, "onset_of_direct_absorption_at_1_per_μm_eV": 3.34, "onset_above_band_gap_eV": 0.35, "onset_of_direct_absorption_at_10_per_μm_eV": 3.69, "direct_absorption_at_589_nm_per_μm": 0, "efficiency_of_an_ideal_solar_cell_0.5_μm_thick_by_direct_absorption_percent": 1.9}, "ground_state": {"method": "r²SCAN", "program": "dft", "energy_above_hull_meV_per_atom": 0, "magnetic_order": "none"}, "notes_on_the_results": {"notes": ["Every transition is moved up by 1.45 eV, which makes the least direct gap 3.00 eV, as in HSE06. That is also its band gap.", "The transition across r²SCAN's least direct gap, at M, is forbidden or nearly so: its Kane energy 2|p|²/m is under 0.01 eV. The first transition at that point whose mean Kane energy is 1 eV or more lies 2.61 eV higher.", "Direct absorption that is under 1 per μm, but can still matter in a thick piece, begins at the least direct gap of 3.00 eV.", "The polarisations' onsets lie close together: their spread, from where one reaches 1 per μm to where all do, is 0.07 eV.", "Up to 10 eV, the mean ε₂, smoothed by 0.1 eV, has peaks of 6.7 at 5.7 eV and 1.6 at 7.5 eV.", "Sunlight (AM1.5G) offers 1.9 mA/cm² above the band gap of 3.00 eV, of which a film 500 nm thick on a mirror, with no reflection at its front, absorbs 0.8. With only the radiative loss of a perfect absorber with that gap, a film's efficiency would be 1.9%.", "Spin–orbit coupling, which is left out, narrows the least direct gap by 0.16 eV, and may move the onsets by as much.", "In hindsight, the test on AgO probably shows no error of HSE06's."]}, "run_times": {"this_property": ["HSE06 single point (22 atoms, 32 k-points): 24 s on 16 vCPUs (Intel Xeon).", "r²SCAN single point with independent-particle optics (22 atoms, 75 k-points, 184 bands, k·p interpolation between the k-points): 1.7 min on 4 vCPUs (Intel Xeon).", "r²SCAN single point with independent-particle optics (22 atoms, 75 k-points, 1 k-point for the optics, 33 empty bands): 24 s on 4 vCPUs (Intel Xeon).", "Together these used 15 vCPU-minutes."]}}